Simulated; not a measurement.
{"formula": "Ag3SbBr2F6", "space_group": "C2/m", "property": "Bader charges", "method": {"name": "r²SCAN, with Bader's analysis of the density", "program": "our DFT code", "known_error": "In our tests on over 100 crystals, our DFT code's and VASP's mean charges of an element differed by 0.01 e in the median, and by about 0.3 e at most, in perchlorates, where our DFT code's match a calculation with all the electrons."}, "notes": ["Sites are numbered by element in the order of the structure's list, and are given only where an element's atoms differ by 0.05 e or more.", "A Bader charge is not an oxidation state: in a salt it's usually smaller, and in an alloy it also counts how the atoms share the space.", "Our own script averages the atoms' charges, and gives any maximum of the density on a bond between two like atoms of a non-metal or metalloid to those atoms.", "The values leave out spin–orbit coupling.", "The remaining notes are on the crystal's structure and ground state.", "r²SCAN puts Cu's and Ag's filled d levels too high, so such a compound's gap is typically 1 to 2 eV too narrow, and can close."], "values": {"mean_charges_e": {"Ag": 0.62, "Sb": 3.38, "Br": -0.43, "F": -0.73}, "charges_of_unlike_sites_e": {"Ag1": 0.66, "Ag2": 0.59}, "mean_basin_volumes_Å3": {"Ag": 22.3, "Sb": 8.2, "Br": 32.2, "F": 14.9}}, "structure": {"cell": {"a": 13.752, "b": 7.054, "c": 4.722, "beta": 92.15}, "sites": [["Ag", "2a", 0, 0, 0], ["Ag", "4f", 0.25, 0.25, 0.5], ["Sb", "2d", 0, 0.5, 0.5], ["Br", "4i", 0.1865, 0, 0.1392], ["F", "4i", 0.3896, 0, 0.7284], ["F", "8j", 0.0602, 0.3072, 0.7266]], "relaxed_in": "r²SCAN", "starting_structure": "a calculated one from the Alexandria database"}, "ground_state": {"method": "r²SCAN", "program": "our DFT code", "energy_above_hull_meV_per_atom": 2, "magnetic_order": "none"}, "run_times": {"this_property": ["Our DFT code, r²SCAN single point with Bader charges (12 atoms, 192 k-points): 39 s on 4 vCPUs (Intel Xeon)."]}}